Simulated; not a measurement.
{"material": "amorphous Al₇₃Si₁₄Y₁₃ oxide", "family": "silicate glasses and oxynitrides", "design": {"base": "Al", "second": "Y", "second_percent": 13, "third": "Si", "third_percent": 14, "fourth": null, "fourth_percent": 0, "nitrogen": 0}, "nominal_atomic_percent": {"Al": 28.4, "O": 61.09, "Si": 5.45, "Y": 5.06}, "method": "One cell of this glass, which learned potentials quenched from the melt and DFT then relaxed. One cell's values scatter about the glass's. Springs kept the hot anions from pairing. So fast a quench leaves more disorder than a real glass has, and the composition may really crystallise or unmix. VASP then calculated the cells in r²SCAN+rVV10 at one k-point, without spin. A cell counts as relaxed if no force is over 0.15 eV/Å. A learned potential proposes how the ions follow a strain or a field, and directions in which it slides are pinned. That can leave one cell's modulus a fifth too high. The moduli are Voigt's averages, an upper bound. Neighbours are counted within 1.32 times the cation's usual distance to its three nearest anions, and their means are over the cations. The mean bond length averages each kind of bond's median. The formation energy is from the elements' crystals and molecules, whose runs had their own cutoff and k-meshes, with no correction. The electrons' responses are plain r²SCAN's. The spectrum is of independent electrons on a finer mesh, with the empty bands raised by HSE06's shift. Tauc's line is fitted where α is 30,000 to 200,000 per cm, and no gap is given where it ends well below the cells' lowest transitions. The index is at 633 nm, from ε∞ in a finite field, with that spectrum's dispersion.", "check_against_measurements": {"summary": "Against measurements on dense films and bulk glasses of oxides and oxynitrides, this method's mean error, and its root-mean-square error in a change, were: density 1% low and 5% (45 cases); Young's modulus 18% low and 21% (29 cases); index 1% high and 3% (34 cases); dielectric constant κ 3% low and 37% (76 cases); Tauc gap 13% low and 23% (31 cases, and 1 with no value). Over amorphous materials of all sorts, they were 1% high and 2% for 50 bond lengths, and 1% high and 13% for 53 coordination numbers. No formation energy or thermal conductivity was compared.", "properties": {"density": {"bar": "met", "least_change_taken_as_resolved": "12%"}, "Young's modulus": {"bar": "missed, with an error in a change of 21% (23% among films), against a bar of 11% and 64% for predicting no change", "least_change_taken_as_resolved": "26%"}, "refractive index": {"bar": "missed, with an error in a change of 4.1% among films, against a bar of 3.5% and 19% for predicting no change", "least_change_taken_as_resolved": "7%"}, "dielectric constant κ": {"bar": "missed, with an error in a change of 37% (45% among films), against a bar of 15% and 90% for predicting no change", "least_change_taken_as_resolved": "57%"}, "Tauc gap": {"bar": "missed, with an error in a change of 23%, against a bar of 9% and 39% for predicting no change", "least_change_taken_as_resolved": "26%"}, "mean bond length": {"bar": "missed, with an error in a change of 2.7% among films, against a bar of 2% and 22% for predicting no change", "least_change_taken_as_resolved": "4%"}, "mean coordination number": {"bar": "missed, with an error in a change of 13% (15% among films), against a bar of 10% and 69% for predicting no change", "least_change_taken_as_resolved": "17%"}}}, "atoms_in_the_cell": {"Al": 29, "O": 63, "Si": 6, "Y": 5}, "density_g_per_cm3": 3.23, "youngs_modulus_gpa": 131.045, "mean_coordination": 4.675, "mean_bond_length_angstrom": 1.875, "formation_energy_ev_per_atom": -3.243, "static_dielectric_constant": 7.948, "refractive_index": 1.672, "tauc_gap_ev": 6.125, "bulk_modulus_gpa": 97.967, "shear_modulus_gpa": 51.307, "electronic_dielectric_constant": 2.751, "hse06_gap_between_levels_at_gamma_ev": 5.399, "failures": [], "structure_from_the_learned_potential": {"cubic_cell_side_angstrom": 10.744, "positions_angstrom": {"Al": [[4.803, 3.886, 4.167], [10.3, 6.719, 3.591], [7.385, 1.729, 9.131], [0.817, 6.512, 10.545], [10.708, 4.032, 6.731], [4.336, 10.405, 4.837], [3.467, 6.649, 4.821], [6.753, 1.574, 3.65], [1.858, 4.131, 9.387], [9.773, 1.326, 7.304], [8.025, 9.2, 8.259], [8.3, 2.432, 1.698], [6.165, 4.365, 9.433], [4.975, 2.703, 1.27], [2.592, 0.198, 0.335], [7.06, 0.311, 6.258], [8.569, 5.517, 0.724], [2.738, 1.754, 3.263], [9.417, 4.256, 9.019], [9.587, 1.502, 4.699], [0.79, 10.33, 8.452], [10.031, 8.332, 1.373], [6.4, 6.56, 4.307], [4.15, 2.148, 9.371], [4.182, 8.779, 1.089], [6.063, 3.16, 6.425], [5.447, 5.804, 1.39], [3.772, 6.646, 9.616], [7.071, 8.108, 0.203]], "O": [[8.141, 1.777, 0.066], [6.485, 2.266, 2.014], [1.142, 0.166, 10.08], [3.13, 7.399, 3.321], [6.766, 9.507, 6.974], [1.711, 9.058, 7.811], [3.154, 3.329, 8.578], [6.482, 4.431, 7.566], [5.12, 5.728, 9.128], [10.272, 1.815, 1.561], [3.907, 9.449, 6.27], [9.689, 10.222, 8.397], [0.205, 0.728, 3.963], [6.71, 1.714, 7.272], [5.948, 8.967, 1.281], [10.177, 5.334, 10.442], [9.991, 2.654, 5.978], [1.594, 6.282, 1.398], [8.984, 2.442, 8.507], [6.699, 8.204, 9.244], [4.313, 7.04, 0.572], [5.591, 5.411, 3.16], [6.843, 8.039, 3.556], [4.137, 2.764, 2.872], [7.019, 6.46, 0.851], [9.931, 7.043, 5.233], [5.229, 4.3, 0.546], [9.407, 6.687, 2.028], [3.955, 9.896, 10.488], [0.385, 3.879, 8.432], [4.352, 3.312, 5.883], [1.942, 0.763, 2.001], [0.52, 8.041, 2.945], [0.196, 8.077, 10.639], [1.68, 3.576, 0.231], [1.565, 3.047, 3.48], [10.382, 10.061, 1.74], [8.558, 8.892, 0.498], [8.792, 0.506, 5.966], [3.096, 0.896, 4.727], [3.206, 4.965, 4.254], [3.825, 1.672, 0.303], [8.497, 2.017, 3.489], [2.145, 5.951, 9.473], [5.076, 6.725, 5.464], [6.419, 3.154, 4.639], [0.782, 1.017, 7.397], [7.55, 6.128, 5.577], [8.482, 7.579, 7.517], [2.45, 7.163, 6.114], [9.482, 5.219, 7.193], [3.95, 0.903, 8.172], [0.517, 5.249, 3.753], [5.869, 0.578, 5.002], [5.855, 2.598, 9.553], [4.697, 9.672, 3.26], [3.986, 7.856, 8.255], [7.311, 10.688, 9.197], [7.884, 4.71, 9.845], [7.209, 10.647, 2.969], [2.473, 8.926, 1.435], [1.514, 4.064, 5.964], [8.827, 4.096, 1.684]], "Si": [[0.294, 0.617, 2.378], [1.705, 4.371, 4.396], [8.927, 6.554, 6.354], [6.284, 9.379, 2.874], [2.91, 8.375, 7.042], [1.952, 7.634, 2.27]], "Y": [[0.346, 4.008, 1.684], [5.134, 9.893, 8.584], [9.455, 0.107, 10.612], [6.153, 6.676, 7.435], [2.723, 2.042, 6.719]]}}, "structure_relaxed_by_dft": {"cubic_cell_side_angstrom": 10.731, "positions_angstrom": {"Al": [[4.795, 3.88, 4.162], [10.285, 6.734, 3.581], [7.358, 1.729, 9.113], [0.823, 6.502, 10.527], [10.702, 4.018, 6.732], [4.313, 10.367, 4.789], [3.466, 6.642, 4.81], [6.748, 1.576, 3.65], [1.864, 4.131, 9.37], [9.756, 1.312, 7.3], [8.023, 9.182, 8.254], [8.29, 2.432, 1.7], [6.14, 4.358, 9.429], [4.961, 2.689, 1.271], [2.584, 0.137, 0.366], [7.031, 0.289, 6.245], [8.556, 5.508, 0.718], [2.722, 1.754, 3.254], [9.394, 4.253, 9.003], [9.566, 1.501, 4.698], [0.795, 10.314, 8.44], [10.03, 8.33, 1.339], [6.399, 6.543, 4.313], [4.123, 2.125, 9.37], [4.214, 8.8, 1.166], [6.04, 3.151, 6.426], [5.438, 5.794, 1.392], [3.771, 6.666, 9.63], [7.074, 8.082, 0.185]], "O": [[8.119, 1.785, 0.065], [6.472, 2.249, 2.013], [1.154, 0.158, 10.066], [3.126, 7.424, 3.324], [6.757, 9.469, 6.963], [1.701, 9.045, 7.777], [3.15, 3.315, 8.563], [6.454, 4.417, 7.566], [5.113, 5.739, 9.142], [10.248, 1.825, 1.561], [3.894, 9.409, 6.217], [9.682, 10.214, 8.366], [0.185, 0.712, 3.963], [6.662, 1.686, 7.262], [5.998, 8.956, 1.272], [10.158, 5.343, 10.425], [9.987, 2.645, 5.97], [1.601, 6.296, 1.399], [8.955, 2.438, 8.484], [6.682, 8.181, 9.223], [4.315, 7.053, 0.609], [5.588, 5.402, 3.162], [6.832, 8.032, 3.573], [4.128, 2.757, 2.876], [7.011, 6.445, 0.854], [9.915, 7.059, 5.222], [5.221, 4.288, 0.553], [9.407, 6.692, 2.007], [3.991, 9.877, 10.506], [0.382, 3.873, 8.435], [4.332, 3.299, 5.869], [1.92, 0.767, 2.001], [0.517, 8.059, 2.936], [0.25, 8.086, 10.616], [1.69, 3.591, 0.237], [1.554, 3.045, 3.484], [10.343, 10.056, 1.724], [8.575, 8.857, 0.426], [8.759, 0.514, 5.96], [3.08, 0.876, 4.705], [3.201, 4.965, 4.233], [3.815, 1.653, 0.319], [8.485, 2.034, 3.491], [2.154, 5.946, 9.468], [5.071, 6.702, 5.462], [6.406, 3.142, 4.644], [0.782, 1.021, 7.395], [7.546, 6.127, 5.584], [8.5, 7.569, 7.534], [2.441, 7.125, 6.107], [9.473, 5.207, 7.183], [3.914, 0.875, 8.173], [0.516, 5.264, 3.753], [5.85, 0.548, 4.969], [5.828, 2.587, 9.537], [4.698, 9.665, 3.177], [3.974, 7.855, 8.247], [7.314, 10.67, 9.181], [7.866, 4.7, 9.837], [7.242, 10.639, 2.972], [2.477, 8.965, 1.443], [1.519, 4.06, 5.961], [8.816, 4.097, 1.689]], "Si": [[0.278, 0.618, 2.375], [1.699, 4.375, 4.394], [8.928, 6.552, 6.356], [6.319, 9.371, 2.855], [2.904, 8.353, 7.021], [1.95, 7.657, 2.263]], "Y": [[0.345, 4.012, 1.682], [5.133, 9.879, 8.588], [9.442, 0.131, 10.576], [6.144, 6.673, 7.439], [2.721, 2.018, 6.705]]}}, "run_times": ["melt and quench on the learned potential PET-MAD-S 1.6 (with VASP's single points, to correct its pressure), 6 runs (100 to 103 atoms): 3,390 to 5,311 s each on 4 vCPUs (AMD EPYC, Intel Xeon).", "r²SCAN+rVV10 relaxation in VASP, 6 runs (100 to 103 atoms): 215 to 332 s each on 16 vCPUs (AMD EPYC, Intel Xeon).", "r²SCAN response to a field in VASP, 4 runs (100 to 103 atoms): 648 to 1,501 s each on 16 vCPUs (AMD EPYC, Intel Xeon).", "r²SCAN+rVV10 force constants in VASP, 4 runs (100 to 103 atoms): 502 to 657 s each on 16 vCPUs (AMD EPYC, Intel Xeon).", "r²SCAN+rVV10 elastic constants in VASP, 6 runs (100 to 103 atoms): 524 to 1,007 s each on 16 vCPUs (AMD EPYC, Intel Xeon).", "HSE06 levels in VASP, 4 runs (100 to 103 atoms): 89 to 166 s each on 16 vCPUs (AMD EPYC, Intel Xeon).", "r²SCAN optical spectrum in VASP, 4 runs (100 to 103 atoms): 446 to 707 s each on 16 vCPUs (AMD EPYC, Intel Xeon)."]}